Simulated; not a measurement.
{"formula": "CuGa6", "space_group": "Cmcm", "property": "optical response and colour of a metal", "method": {"name": "r²SCAN", "program": "dft", "known_error": "In our tests on 21 metals, its reflectance near 633 nm missed the measured one by 4 percentage points in the median, but by 19 to 28 in copper, TiN and AuAl₂, and in an earlier test by 38 in VN."}, "notes": ["The spectrum is that of independent particles, without local fields or spin–orbit coupling. The free electrons' damping isn't calculated, but taken as 0.1 eV. The transitions between bands are smeared by 0.1 eV, and their lifetimes, which would smooth peaks and dips, are left out.", "A reflectance is a flat surface's at normal incidence, and the colour is that of its mirror reflection in daylight. They and ε are means over polarisations. The film is free-standing and has that mean ε, and the sunlight is AM1.5G. The sphere is far smaller than the wavelength, and a value for a range is a mean over photon energy.", "The lowest plasmon is taken as the first energy at which ε₁ rises through zero with an ε₂ under 2, or under 5 if that zero is sharp. The strongest peak of energy loss can lie far higher. Over 8 eV ε₁ often grazes zero, so the plasmon can be many eV wide, and another zero could have counted. Its energy hasn't been tested against measurement."], "values": {"unscreened_plasma_energy_of_free_electrons_eV": 7.34, "least_unscreened_plasma_energy_over_polarisations_eV": 6.32, "polarisation_of_plasmon_and_onset": "along a", "lowest_plasmon_eV": 14.15, "interband_onset_eV": null, "reflectance_percent": {"450 nm": 82, "550 nm": 84, "633 nm": 83, "650 nm": 83}, "permittivity_at_633_nm": {"ε1": -40, "ε2": 33}, "interband_ε2": {"0.5 eV": 182, "0.75 eV": 121, "1 eV": 95, "1.25 eV": 65, "1.5 eV": 46, "2 eV": 30, "3 eV": 11, "5 eV": 3.4}, "plasmonic_quality_−ε1/ε2_at_633_nm": 1.2, "colour_CIELAB": {"L*": 93, "a*": 0, "b*": 1, "C*": 1}, "sunlight_absorbed_by_an_opaque_piece_percent": 16, "daylight_through_a_10_nm_film_percent": 10, "width_of_hyperbolic_range_eV": 0.0, "absorption_of_a_small_sphere_in_water_um2_per_um3": {"400 to 700 nm": 5.3, "700 to 1350 nm": 1.4}, "mean_interband_ε2_from_800_to_2500_nm": 96}, "structure": {"cell": {"a": 7.408, "b": 8.309, "c": 7.769}, "sites": [["Cu", "4c", 0, 0.1125, 0.25], ["Ga", "8e", 0.1907, 0, 0], ["Ga", "8f", 0, 0.3238, 0.0127], ["Ga", "8g", 0.212, 0.7771, 0.25]], "relaxed_in": "r²SCAN", "starting_structure": "a calculated one from the Alexandria database"}, "ground_state": {"method": "r²SCAN", "program": "dft", "energy_above_hull_meV_per_atom": 86, "magnetic_order": "none"}, "notes_on_the_results": {"notes": ["The free electrons' plasma energy is 7.34 eV (8.3 along a, 7.3 along b and 6.3 along c). The plasmon is given for light polarised along a, where the crystal conducts best. With the transitions between bands, the lowest plasmon lies at 14.15 eV, where that polarisation's ε₁ rises through zero and ε₂, with the free electrons' part, is 0.21.", "For light polarised along a, the ε₂ of the transitions between bands is already over 1 at 0.3 eV, the lowest energy that is looked at, so no onset is given. A clear window, in which it stays under 1 just above the plasmon, is looked for only where the plasmon lies under 5 eV.", "At 633 nm, depending on the polarisation, it reflects 88% along a, 84% along b and 78% along c, a contrast of 10 points.", "The absorption of a small sphere of it in water has no strong, clear peak between 0.5 and 5 eV, but rises to 59 μm² per μm³ by 5 eV. The sphere's plasmon needs ε₁ near −3.5 and a small ε₂."]}, "run_times": {"this_property": ["r²SCAN single point with independent-particle optics (14 atoms, 256 k-points, 171 bands, k·p interpolation between the k-points): 5.9 min on 4 vCPUs (AMD EPYC)."]}}